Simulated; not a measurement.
{"formula": "Zr2Co", "space_group": "I4/mcm", "property": "a calculation that gave no result", "of": "relaxed structure and ground state", "method": {"name": "MS2", "program": "VASP 6.6.1", "in_general": "The crystal is relaxed with density functional theory in VASP, a plane-wave PAW code, using MS2, a meta-GGA functional, with spin. DFT starts from a learned potential's guess (PET-MAD or PET-OMat) where that lies near the starting structure, and from the starting structure too where the guess goes far. A few collinear magnetic orders are tried wherever a moment survives, and the relaxation keeps the starting symmetry unless such an order lowers it. All this is at 0 K, for perfectly ordered crystals, without zero-point energy, spin–orbit coupling, a Hubbard U or long-range dispersion forces. VASP gives the energies, forces and stresses, and our own optimiser moves the atoms and the cell, with the stress corrected for the finite cutoff. In our tests, runs on one structure settled in states up to 0.17 eV per atom apart, and volumes were up to 8% too small."}, "notes": ["Its times may leave out other runs that it had begun."], "structure": {"relaxed_in": null, "starting_structure": "a measured one from the Crystallography Open Database", "before_relaxation": {"space_group": "I4/mcm", "cell": {"a": 6.364, "c": 5.518}, "sites": [["Zr", "8h", 0.1704, 0.6704, 0], ["Co", "4a", 0, 0, 0.25]]}}, "notes_on_the_results": {"notes": ["The electrons settled in another state when the bands were calculated."]}, "run_times": {"this_calculation": ["VASP, MS2 single point, 9 runs: from 3.6 min (6 atoms, 6×6×6 k-mesh, light settings) to 54 min (12 atoms, 108 k-points, spin-polarised, light settings) on 4 vCPUs, summing to 2.9 h.", "VASP, MS2 single point, 5 runs (12 atoms, spin-polarised): from 9.6 min to 2.3 h (both of those: 108 k-points, light settings) on 16 vCPUs, summing to 4.9 h.", "The learned potential PET-OMat, finite-difference Hessian to precondition DFT's relaxation, 6 runs: from 8 s (6 atoms) to 12 s (12 atoms) on 4 vCPUs, summing to 58 s.", "VASP, MS2 relaxation, 6 runs: from 2.7 min (6 atoms, 192 k-points, 2 steps) to 42 min (12 atoms, 108 k-points, spin-polarised, 3 steps) on 16 vCPUs, summing to 2.5 h.", "VASP, MS2 single point with band energies, 3 runs (12 atoms, 240 k-points, bands at 109 k-points, spin-polarised): 57 min to 1.7 h each on 16 vCPUs, summing to 4.2 h.", "Together these used 198 vCPU-hours."]}}